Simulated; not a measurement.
{"formula": "Sb2Te3", "space_group": "R-3m", "property": "relaxed structure and ground state", "method": {"name": "PBE0", "program": "dft", "in_general": "The crystal is relaxed with density functional theory in a plane-wave PAW code, using PBE0, a hybrid functional with a quarter of exact exchange, with spin. DFT starts from a learned potential's guess (PET-MAD or PET-OMat) where that lies near the starting structure, and from the starting structure too where the guess goes far. A few collinear magnetic orders are tried wherever a moment survives, and the relaxation keeps the starting symmetry unless such an order lowers it. All this is at 0 K, for perfectly ordered crystals, without zero-point energy, spin–orbit coupling, a Hubbard U or long-range dispersion forces. Here r²SCAN relaxes each crystal first and searches its magnetic orders. PBE0 then relaxes it again on a coarser k-mesh, and its energy is corrected to the usual mesh by the change that r²SCAN shows between the two. In HSE06, where we tested it, that leaves an error of about 2 meV per atom in an insulator, and up to 20 in a metal. Where both functionals give a crystal no moments and a gap of over 0.15 eV, and r²SCAN shows that the coarser mesh displaces its structure, that is corrected in the same way.", "caveats": ["Here k is in the reciprocal axes of the conventional cell. PBE0 is meant for wide gaps. In our tests, those that it put under 5 eV were 0.5 eV too wide on average, though ZnO's and AgCl's were a little too narrow.", "Spin–orbit coupling, which is left out, may narrow this gap. In our tests on 257 tellurides, pooled over methods from PBE and r²SCAN to hybrids and G₀W₀, it took 0.2 eV off the gap in the median, and up to 0.6."]}, "structure": {"cell": {"a": 4.268, "c": 32.464}, "sites": [["Sb", "6c", 0, 0, 0.3944], ["Te", "3a", 0, 0, 0], ["Te", "6c", 0, 0, 0.2206]], "relaxed_in": "PBE0", "starting_structure": "a measured one from the Crystallography Open Database", "before_relaxation": {"space_group": "R-3m", "cell": {"a": 4.264, "c": 30.458}, "sites": [["Sb", "6c", 0, 0, 0.3988], ["Te", "3a", 0, 0, 0], ["Te", "6c", 0, 0, 0.2128]]}}, "values": {"volume_Å3_per_atom": 34.14, "density_g_per_cm3": 6.09, "formation_energy_eV_per_atom": -0.116, "band_gap_eV": 1.24, "least_direct_gap_eV": 1.25, "magnetic_order": "none"}, "measured": ["Measured at 302 K: a = 4.264 Å and c = 30.458 Å (Anderson and Krause, Acta Crystallographica B, 1974; COD 9007590). The relaxed volume is 6.8% larger. In the measured cell, the relaxed fractional coordinates put every atom within 0.24 Å of its measured place."], "notes_on_the_results": {"notes": ["Relaxed Sb₂Te₃: space group R-3m, 5 atoms in the primitive cell, 34.14 Å³ per atom, 6.09 g/cm³", "Neighbours: Sb has 6 Te (3 at 2.98 and 3 at 3.16 Å) [SbTe₆ octahedron, angles 85 to 92°]. Te1 has 6 Sb at 3.16 Å. Te2 has 3 Sb at 2.98 Å.", "The strongest bonds, judged by their lengths, form layers, and the shortest contact between those is Te–Te at 4.28 Å.", "DFT ends in this structure both from the starting structure and from a learned potential's guess. Those two relaxations were in r²SCAN, from whose result PBE0 went on.", "Formation energy: −0.116 eV per atom, from rhombohedral Sb (space group R-3m) and trigonal Te (space group P3_121).", "Magnetism: no moments.", "r²SCAN had relaxed the crystal to 34.20 Å³ per atom.", "Band gap (PBE0): 1.24 eV, indirect, from Γ to a point near k = (0, 0.08, 1.16). At their nearest, the two edges' k-points lie 0.27 Å⁻¹ apart. The least direct gap is 1.25 eV, at Γ. Spin–orbit coupling, which is left out, may narrow this gap. In our tests on 257 tellurides, pooled over methods from PBE and r²SCAN to hybrids and G₀W₀, it took 0.2 eV off the gap in the median, and up to 0.6. On this structure r²SCAN's gap is 0.62 eV, and its least direct gap is 0.63 eV. Here k is in the reciprocal axes of the conventional cell. PBE0 is meant for wide gaps. In our tests, those that it put under 5 eV were 0.5 eV too wide on average, though ZnO's and AgCl's were a little too narrow."]}, "run_times": {"this_calculation": ["r²SCAN single point, 4 runs (5 atoms): from 2 s (50 k-points) to 26 s (64 k-points, spin-polarised) on 4 vCPUs (Intel Xeon), summing to 52 s.", "r²SCAN relaxation, 5 runs (5 atoms): from 13 s (64 k-points, 6 steps) to 2.4 min (338 k-points, 8 steps) on 4 vCPUs (Intel Xeon), summing to 6.0 min.", "PBE0 relaxation (5 atoms, 50 k-points, 7 steps): 99 s on 16 vCPUs (Intel Xeon).", "r²SCAN single point with band energies, 4 runs (5 atoms, 169 k-points): from 4 s (bands at 11 k-points) to 9 s (bands at 88 k-points) on 4 vCPUs (Intel Xeon), summing to 22 s.", "PBE0 single point (5 atoms, 100 k-points): 19 s on 16 vCPUs (Intel Xeon).", "PBE0 single point with band energies (5 atoms, 100 k-points, bands at 5 k-points): 4.0 min on 16 vCPUs (Intel Xeon).", "Together these used 2.1 vCPU-hours."]}}